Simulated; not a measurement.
{"formula": "Ta2NiS5", "space_group": "Cmcm", "property": "relaxed structure and ground state", "method": {"name": "PBE+D3", "program": "dft", "in_general": "The crystal is relaxed with density functional theory in a plane-wave PAW code, using PBE+D3, with spin. That is PBE, a GGA functional, with the D3(BJ) correction for dispersion forces. DFT starts from a learned potential's guess (PET-MAD or PET-OMat) where that lies near the starting structure, and from the starting structure too where the guess goes far. A few collinear magnetic orders are tried wherever a moment survives, and the relaxation keeps the starting symmetry unless such an order lowers it. All this is at 0 K, for perfectly ordered crystals, without zero-point energy, spin–orbit coupling or a Hubbard U."}, "values": {"volume_Å3_per_atom": 18.96, "density_g_per_cm3": 6.36, "formation_energy_eV_per_atom": -0.957, "band_gap_eV": 0.0, "magnetic_order": "none"}, "structure": {"cell": {"a": 3.375, "b": 11.969, "c": 15.022}, "sites": [["Ni", "4c", 0, 0.1983, 0.25], ["Ta", "8f", 0, 0.2786, 0.6074], ["S", "4c", 0, 0.8222, 0.25], ["S", "8f", 0, 0.0804, 0.1367], ["S", "8f", 0, 0.356, 0.0496]], "relaxed_in": "PBE+D3", "starting_structure": "a calculated one from the Materials Project", "before_relaxation": {"space_group": "Cmcm", "cell": {"a": 3.43, "b": 12.67, "c": 15.162}, "sites": [["Ni", "4c", 0, 0.1992, 0.25], ["Ta", "8f", 0, 0.2782, 0.609], ["S", "4c", 0, 0.8138, 0.25], ["S", "8f", 0, 0.0904, 0.1361], ["S", "8f", 0, 0.3467, 0.0501]]}}, "notes_on_the_results": {"notes": ["Relaxed Ta₂NiS₅: space group Cmcm, 16 atoms in the primitive cell, 18.96 Å³ per atom, 6.36 g/cm³", "Neighbours: Ni has 4 S (2 at 2.21 and 2 at 2.25 Å) and 4 Ta at 2.74 Å [NiS₄ tetrahedron, angles 97 to 115°]. Ta has 6 S at 2.43 to 2.53 Å and 2 Ni at 2.74 Å [TaS₆ octahedron, angles 85 to 101°]. S1 has 2 Ni at 2.25 Å and 2 Ta at 2.46 Å. S2 has 1 Ni at 2.21 Å and 2 Ta at 2.43 Å. S3 has 3 Ta (2 at 2.49 and 1 at 2.53 Å). The shortest Ni–Ni distance is 3.38 Å and Ta–Ta 3.38 Å.", "The strongest bonds, judged by their lengths, form layers, and the shortest contact between those is S–S at 3.43 Å.", "Formation energy: −0.957 eV per atom, from ferromagnetic fcc Ni (space group Fm-3m), bcc Ta (space group Im-3m) and orthorhombic S₈ (space group Fddd).", "Magnetism: no moments. No lower state came from starting with parallel or opposed spins.", "Band gap (PBE+D3): none, as the valence and conduction bands overlap, by at least 0.11 eV. The density of states at the Fermi level, averaged over about 0.1 eV, is 0.19 per eV per atom."]}, "run_times": {"this_calculation": ["PBE+D3 single point, 3 runs (16 atoms): from 9 s (40 k-points, spin-polarised) to 12 s (225 k-points, light settings) on 4 vCPUs (AMD EPYC), summing to 32 s.", "PBE+D3 single point, 7 runs (spin-polarised, light settings): from 7 s (16 atoms, 225 k-points) to 26 s (32 atoms, 80 k-points) on 16 vCPUs, summing to 1.9 min.", "PBE+D3 relaxation, 3 runs (16 atoms): from 15 s (225 k-points, 9 steps) to 19 s (160 k-points, 7 steps) on 16 vCPUs, summing to 49 s.", "PBE+D3 single point with band energies, 2 runs (16 atoms, 160 k-points): 17 s (bands at 188 k-points) and 46 s (bands at 505 k-points) on 16 vCPUs (Intel Xeon).", "PBE+D3 single point with band energies, 2 runs (16 atoms, 160 k-points): 14 s (bands at 46 k-points) and 14 s (bands at 37 k-points) on 4 vCPUs (AMD EPYC).", "s-dftd3, D3 dispersion energies at several volumes (16 atoms): 1 s on 4 vCPUs (AMD EPYC).", "Together these used 64 vCPU-minutes."]}}